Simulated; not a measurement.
{"formula": "Ca4LaO(BO3)3", "space_group": "Cm", "property": "point defect", "of": {"defect": "interstitial H"}, "method": {"name": "HSE06 supercell at one k-point, with the atoms held where r²SCAN left them after a search in PBEsol, and corrected for its size", "program": "VASP 6.6.1, with our DFT code for the band gap and the permittivities, and pydefect 0.10.1 for the correction", "known_error": "Hydrogen's levels were 0.09 eV from measured ones on average in eight semiconductors, though in wide gaps it came out deep where a shallow state is also seen."}, "notes": ["Charges from +1 to −1 were calculated, in a supercell of 72 atoms whose images lie 9.8 Å apart. There, at one mean-value k-point, away from Γ, VASP relaxed eleven defect structures with PBEsol, and then, with r²SCAN, the best at each charge that the defect held. A relaxation stops, often at its first step in the second functional, once it is predicted to gain under 4 meV more in the first or 8 meV in the second, and that gain is counted. One that runs out of steps may have up to 50 meV left. The size correction (after Kumagai and Oba) uses a static permittivity of 8.8 to 14.7 by axis.", "Only its likeliest places were calculated, so a lower one may have been missed. Only the nearest neighbours are listed, so longer bonds may be left out.", "The remaining notes are on the crystal's structure and ground state.", "The gap in r²SCAN is typically 20 to 30% too narrow, by our tests."], "caution": "Some of these results are doubtful; see the notes after them.", "values": {"host_band_gap_eV": 6.06, "stable_charges": [1, -1], "transition_levels": [{"charges": "+1/-1", "above_valence_band_eV": 3.6, "below_conduction_band_eV": 2.46}]}, "structure": {"cell": {"a": 8.147, "b": 16.047, "c": 3.628, "beta": 101.4}, "sites": [["Ca", "4b", 0, 0.1144, 0], ["Ca", "4b", 0.1287, 0.3186, 0.3381], ["La", "2a", 0.3532, 0, 0.6652], ["B", "2a", 0.7412, 0, 0.3764], ["B", "4b", 0.3128, 0.1958, 0.7578], ["O", "2a", 0.1734, 0, 0.0818], ["O", "2a", 0.5683, 0, 0.279], ["O", "4b", 0.1601, 0.1687, 0.5588], ["O", "4b", 0.322, 0.2707, 0.9453], ["O", "4b", 0.326, 0.4252, 0.4247], ["O", "4b", 0.4554, 0.1485, 0.7631]], "relaxed_in": "r²SCAN", "starting_structure": "a measured one from the Crystallography Open Database"}, "ground_state": {"method": "r²SCAN", "program": "our DFT code", "energy_above_hull_meV_per_atom": 1, "magnetic_order": "none"}, "notes_on_the_results": {"notes": ["VASP then ran HSE06 on three of the defect's structures and on the perfect cell, with the atoms held. Those are the states that were stable in r²SCAN or might become so, and the hybrid hasn't tested any other charge. The valence-band top is the perfect cell's highest level, moved by r²SCAN's step from its k-point to the true top, and the gap of 6.1 eV is HSE06's by our DFT code.", "As the Fermi level rises through the gap, the defect's charge goes from +1 to −1. (+1/−1) lies 3.60 eV above the valence-band top and 2.46 eV below the conduction-band bottom. It takes more than one electron at once (negative U), and there the charge 0 lies 1.57 eV higher.", "Counting from the valence-band top, the study from r²SCAN's energies, in the same gap, has (+1/−1) at 3.46 eV.", "At a charge of +1, it has 1 O at 0.99 Å. At a charge of −1, it has 1 B at 1.32 Å.", "Much of the conduction-band bottom lies on La, whose 4f levels r²SCAN misplaces, so the defect's levels are less sure than usual.", "HSE06 often makes so wide a gap too narrow, by a few tenths of an eV or, in the widest, by over 2 eV, so levels may lie further from one edge or both than is given, and one just inside the true gap may be missed."]}, "run_times": {"this_property": ["Our DFT code, r²SCAN single point (18 atoms, 48 k-points): 15 s on 4 vCPUs (AMD EPYC).", "Our DFT code, HSE06 single point (18 atoms, 24 k-points): 41 s on 16 vCPUs (AMD EPYC).", "Our DFT code, r²SCAN single point with band energies (18 atoms, 81 k-points, bands at 4 k-points): 18 s on 4 vCPUs (AMD EPYC).", "Our DFT code, r²SCAN DFPT Γ-point phonons, permittivity and Born charges with their ground state (18 atoms, 48 k-points, further k-points of its own for the field's response): 48 s on 16 vCPUs (AMD EPYC).", "pydefect, finite-size charge corrections, 13 runs: 2 to 4 s each on 4 vCPUs (AMD EPYC), summing to 43 s.", "Its runs, timed or not, include those on the perfect crystal, and the semilocal search for the defect's structures."]}}